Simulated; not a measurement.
{"formula": "ScNiC", "space_group": "P4_2/mmc", "property": "electric field gradients and quadrupole couplings", "method": {"name": "r²SCAN", "program": "our DFT code", "known_error": "In our tests on 74 crystals, 83 quadrupole couplings of various elements lay typically 10% from the measured ones, and within 25% four times in five, though small ones can be far off."}, "notes": ["The gradients are for atoms at rest. Vzz is the tensor's principal value of largest size. A coupling is the size of eQVzz/h, for the isotope's tabulated quadrupole moment Q (Stone, IAEA, INDC(NDS)-0833, 2021).", "The gradient at Ni is less sure than the known error says. In our repeats of gradients over 0.3 × 10²¹ V/m² that passed our other checks, our DFT code's and VASP's sizes differed by over a quarter at 17 of 48 sites of Ni and 12 of 44 of Ir, against 4% of all others."], "caution": "Some of these results are doubtful; see the notes after them.", "values": {"sites": {"Sc": {"Vzz_1e21_V_per_m2": -1.19, "asymmetry": 0.0, "Vzz_axis": "along c", "isotope": "45Sc", "quadrupole_coupling_size_MHz": 6.34, "highest_NQR_line_MHz": 1.36}, "Ni": {"Vzz_1e21_V_per_m2": -5.04, "asymmetry": 0.47, "isotope": "61Ni", "quadrupole_coupling_size_MHz": 19.7, "highest_NQR_line_MHz": 10.2}, "C": {"Vzz_1e21_V_per_m2": -2.61, "asymmetry": 0.1}}}, "structure": {"cell": {"a": 3.534, "c": 6.234}, "sites": [["Sc", "2e", 0, 0, 0.25], ["Ni", "2b", 0.5, 0.5, 0], ["C", "2c", 0, 0.5, 0]], "relaxed_in": "r²SCAN", "starting_structure": "a guess, made by putting other elements into a structure that a learned potential had relaxed, and scaling its cell"}, "ground_state": {"method": "r²SCAN", "program": "our DFT code", "energy_above_hull_meV_per_atom": 37, "magnetic_order": "none"}, "notes_on_the_results": {"notes": ["At Ni and C, a coarser mesh of k-points may change the gradient by up to a quarter, or by 0.04 × 10²¹ V/m² where it is small."]}, "run_times": {"this_property": ["Our DFT code, r²SCAN single point with electric field gradients (6 atoms, 5,054 k-points): 9 s on 16 vCPUs (AMD EPYC).", "Our DFT code, r²SCAN single point with electric field gradients (6 atoms, 2,268 k-points): 19 s on 4 vCPUs (Intel Xeon).", "Together these used 3.7 vCPU-minutes."]}}